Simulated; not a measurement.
{"formula": "K2TiF8", "space_group": "C2/m", "property": "refractive index and optical absorption", "method": {"name": "r²SCAN by independent particles, moved to HSE06's gap, without excitons, local fields, phonons or spin–orbit coupling", "program": "dft", "known_error": "In our tests on 54 crystals with direct gaps over 1.2 eV, it missed the refractive index measured below the gap by 3% on average, while Abbe numbers were about a quarter too high, and absorption near the edge was often only half the measured."}, "notes": ["The onsets share the error of HSE06's gap. We have no test on such crystals, and in our tests on other compounds of early transition metals HSE06 was usually wider than the measured gap, mostly an edge of absorption, by 0.4 to 1.0 eV.", "Coordinates of k are in the reciprocal axes of the conventional cell.", "The remaining notes are on the crystal's structure and ground state.", "The gap of a halide in r²SCAN is typically 25 to 35% too narrow, by our tests."], "structure": {"cell": {"a": 10.574, "b": 5.844, "c": 6.538, "beta": 118.84}, "sites": [["K", "4i", 0.252, 0, 0.7531], ["Ti", "2a", 0, 0, 0], ["F", "4i", 0.165, 0, 0.2988], ["F", "4i", 0.4248, 0, 0.4603], ["F", "8j", 0.0838, 0.2242, 0.9011]], "relaxed_in": "r²SCAN", "starting_structure": "a calculated one from the Alexandria database"}, "values": {"refractive_index_at_long_wavelengths": 1.45, "electronic_permittivity": 2.11, "refractive_index_at_589_nm": 1.46, "refractive_index_at_589_nm_by_polarisation": {"at 10° from c": 1.43, "along b": 1.43, "nearly perpendicular to the bc plane": 1.54}, "birefringence_at_long_wavelengths": 0.104, "birefringence_at_589_nm": 0.113, "abbe_number": 54, "onset_of_direct_absorption_at_1_per_μm_eV": 5.91, "onset_above_band_gap_eV": 0.09, "onset_of_direct_absorption_at_10_per_μm_eV": 5.94, "direct_absorption_at_589_nm_per_μm": 0, "efficiency_of_an_ideal_solar_cell_0.5_μm_thick_by_direct_absorption_percent": 0.0}, "ground_state": {"method": "r²SCAN", "program": "dft", "energy_above_hull_meV_per_atom": 24, "magnetic_order": "none"}, "notes_on_the_results": {"notes": ["Every transition is moved up by 2.07 eV, which makes the least direct gap 5.83 eV, as in HSE06. That is also its band gap, to within 0.02 eV.", "The transition across r²SCAN's least direct gap, at the zone-boundary point k = (1, 0, −0.5), is forbidden or nearly so: its Kane energy 2|p|²/m is under 0.01 eV. The first transition at that point whose mean Kane energy is 1 eV or more lies 2.61 eV higher.", "Some polarisation reaches 1 per μm at 5.90 eV, and each has done so by 7.27 eV. But they don't all reach it at once until 7.79 eV.", "Up to 13 eV, the mean ε₂, smoothed by 0.1 eV, has 8 peaks, of which the lowest in energy and the most prominent are 0.59 at 6.0 eV, 5.2 at 8.3 eV, 4.2 at 11.0 eV and 3.9 at 12.5 eV."]}, "run_times": {"this_property": ["HSE06 single point with band energies (11 atoms, 30 k-points, bands at 4 k-points): 7 s on 16 vCPUs (AMD EPYC).", "r²SCAN single point with independent-particle optics (11 atoms, 100 k-points, 85 bands, k·p interpolation between the k-points): 34 s on 4 vCPUs (Intel Xeon).", "r²SCAN single point with independent-particle optics (11 atoms, 100 k-points, 1 k-point for the optics, 26 empty bands): 16 s on 4 vCPUs (Intel Xeon).", "Together these used 5.2 vCPU-minutes."]}}